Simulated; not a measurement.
{"formula": "ZnSO4·7H2O", "space_group": "P2_12_12_1", "property": "relaxed structure and ground state", "method": {"name": "BLYP", "program": "dft", "in_general": "The crystal is relaxed with density functional theory in a plane-wave PAW code, using BLYP, a GGA functional, with spin. DFT starts from a learned potential's guess (PET-MAD or PET-OMat) where that lies near the starting structure, and from the starting structure too where the guess goes far. A few collinear magnetic orders are tried wherever a moment survives, and the relaxation keeps the starting symmetry unless such an order lowers it. All this is at 0 K, for perfectly ordered crystals, without zero-point energy, spin–orbit coupling, a Hubbard U or long-range dispersion forces."}, "structure": {"cell": {"a": 6.887, "b": 12.152, "c": 12.453}, "sites": [["Zn", "4a", 0.0372, 0.0814, 0.3914], ["H", "4a", -0.0179, 0.5151, 0.3739], ["H", "4a", 0.025, 0.8968, 0.5239], ["H", "4a", 0.033, 0.6368, 0.8948], ["H", "4a", 0.04, 0.5622, 0.4872], ["H", "4a", 0.1001, 0.2665, 0.2758], ["H", "4a", 0.1297, 0.7646, 0.2009], ["H", "4a", 0.1066, 0.9039, -0.0056], ["H", "4a", 0.2288, 0.5853, 0.9439], ["H", "4a", 0.1766, 0.7807, 0.9649], ["H", "4a", 0.1991, 0.882, 0.4421], ["H", "4a", 0.1929, 0.4208, 0.725], ["H", "4a", 0.1999, 0.9198, 0.7233], ["H", "4a", 0.2422, 0.5433, 0.6851], ["H", "4a", 0.2565, 0.9549, 0.2437], ["S", "4a", 0.0029, 0.2183, 0.8189], ["O", "4a", -0.0016, 0.2404, 0.3258], ["O", "4a", 0.0115, 0.3423, 0.8227], ["O", "4a", 0.0521, 0.4969, 0.4407], ["O", "4a", 0.0708, 0.1706, 0.923], ["O", "4a", 0.0735, 0.9205, 0.4535], ["O", "4a", 0.1143, 0.6322, 0.9599], ["O", "4a", 0.1331, 0.1773, 0.7282], ["O", "4a", 0.2011, 0.6814, 0.7036], ["O", "4a", 0.1936, 0.0285, 0.2419], ["O", "4a", 0.2026, 0.8594, 0.9539], ["O", "4a", 0.2339, 0.5363, 0.1718]], "relaxed_in": "BLYP", "starting_structure": "a measured one from the Crystallography Open Database", "before_relaxation": {"space_group": "P2_12_12_1", "cell": {"a": 6.772, "b": 11.728, "c": 11.973}, "sites": [["Zn", "4a", 0.0399, 0.0777, 0.3939], ["H", "4a", 0.015, 0.518, 0.374], ["H", "4a", 0.026, 0.885, 0.496], ["H", "4a", 0.038, 0.631, 0.903], ["H", "4a", 0.06, 0.568, 0.475], ["H", "4a", 0.085, 0.254, 0.271], ["H", "4a", 0.092, 0.754, 0.193], ["H", "4a", 0.122, 0.904, 0.005], ["H", "4a", 0.176, 0.585, 0.945], ["H", "4a", 0.186, 0.81, 0.965], ["H", "4a", 0.197, 0.871, 0.432], ["H", "4a", 0.21, 0.436, 0.714], ["H", "4a", 0.216, 0.912, 0.724], ["H", "4a", 0.238, 0.542, 0.695], ["H", "4a", 0.246, 0.964, 0.25], ["S", "4a", 0.0092, 0.2266, 0.817], ["O", "4a", 0.0047, 0.2392, 0.3293], ["O", "4a", 0.0171, 0.3511, 0.814], ["O", "4a", 0.0657, 0.5097, 0.4376], ["O", "4a", 0.0737, 0.1851, 0.9247], ["O", "4a", 0.0737, 0.9147, 0.4512], ["O", "4a", 0.1091, 0.627, 0.96], ["O", "4a", 0.1369, 0.1803, 0.7287], ["O", "4a", 0.1924, 0.6886, 0.7047], ["O", "4a", 0.1939, 0.0288, 0.2485], ["O", "4a", 0.2032, 0.8642, 0.964], ["O", "4a", 0.2269, 0.5318, 0.1726]]}}, "values": {"volume_Å3_per_atom": 9.65, "density_g_per_cm3": 1.83, "formation_energy_eV_per_atom": -1.05, "band_gap_eV": 4.52, "least_direct_gap_eV": 4.54, "magnetic_order": "none"}, "measured": ["The calculation began from the structure of COD 9017540 (Anderson et al., Mineralogical Magazine, 2005)."], "notes_on_the_results": {"notes": ["Relaxed ZnSO₄·7H₂O: space group P2_12_12_1, 108 atoms in the primitive cell, 9.65 Å³ per atom, 1.83 g/cm³", "Neighbours: Zn has 6 O at 2.08 to 2.24 Å [ZnO₆ octahedron, angles 86 to 95°]. H1, H3, H4, H5, H6, H7, H8, H9, H11, H12 and H14 have 1 O at 0.98 to 0.99 Å, and face 1 O at 1.76 to 1.99 Å (O–H···O 161 to 173°). H2 has 1 O at 0.98 Å, and faces 1 O at 2.04 Å (O–H···O 167°). H10 and H13 have 1 O at 0.99 to 1.00 Å, and face 1 O at 1.72 to 1.73 Å (O–H···O 174 to 178°). S has 4 O at 1.49 to 1.53 Å. O1, O5, O6, O9, O10 and O11 have 2 H at 0.98 to 1.00 Å (105 to 110° apart) and 1 Zn at 2.08 to 2.24 Å. O2, O4, O7 and O8 have 1 S at 1.49 to 1.53 Å. O3 has 2 H at 0.99 Å (106° apart).", "The strongest bonds, judged by their lengths, form separate ZnO₆H₁₂, SO₄ and H₂O groups, and the shortest contact between those is H–O at 1.72 Å. Between atoms other than H it is O–O at 2.71 Å.", "DFT ends in this structure both from the starting structure and from a learned potential's guess.", "Formation energy: −1.050 eV per atom, from hcp Zn (space group P6_3/mmc), H₂ molecules, orthorhombic S₈ (space group Fddd) and O₂ molecules.", "Magnetism: no moments survive from a start with parallel spins.", "Band gap (BLYP): 4.52 eV, indirect, from a point near k = (0.39, 0, 0) to Γ. The least direct gap is 4.54 eV, at Γ. Here k is in the reciprocal axes of the conventional cell."]}, "run_times": {"this_calculation": ["The learned potential PET-MAD, first guess at the structure, which DFT may not use (108 atoms): 69 s on 4 vCPUs (Intel Xeon).", "BLYP single point, 2 runs (108 atoms, 12 k-points, spin-polarised): 22 to 83 s each on 16 vCPUs.", "BLYP relaxation, 3 runs (108 atoms): from 34 s (12 k-points, 10 steps) to 77 s (54 k-points, 2 steps) on 16 vCPUs, summing to 2.6 min.", "BLYP single point with band energies, 2 runs (108 atoms, 8 k-points): 42 s (bands at 14 k-points) and 46 s (bands at 47 k-points) on 16 vCPUs.", "Together these used 98 vCPU-minutes."]}}